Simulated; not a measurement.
{"formula": "TaFeNiRu", "space_group": "Pmmm", "property": "Mössbauer parameters", "of": {"nucleus": "99Ru"}, "method": {"name": "r²SCAN", "program": "dft", "known_error": "In our tests its isomer shifts missed 11 measured ones by 0.06 mm/s on average, of a range of 1.9."}, "notes": ["The parameters are for atoms at rest. Velocities are for the γ ray of 89.4 keV. The coupling is eQVzz, for the excited level's tabulated quadrupole moment Q of +231 mb (Stone, IAEA, INDC(NDS)-0833, 2021).", "The hyperfine field rests on the calculated magnetic order, leaves out its orbital and dipolar parts, which can be as large, and isn't given as a value. In our tests on two oxides, with parallel spins, it was 0.9 and 2.9 times the measured one.", "The isomer shift is against Ru metal, from the density at the nucleus by a straight line that is fitted to the measured shifts of 11 sites. Four of those are complex ions, which we calculated in salts of our own choice. We haven't compared this nucleus's calculated couplings with measured ones.", "Spin–orbit coupling is left out, which can move the gradients at and beside Ta. In our tests it moved some heavy elements' by next to nothing, and Bi's in Bi₂Se₃ by over half.", "The gradients are those of the magnetic state, whose order, uneven filling of the orbitals or slight distortion can give a site a gradient or an asymmetry that the structure's symmetry forbids.", "The remaining notes are on the crystal's structure and ground state.", "r²SCAN puts the magnetic metals Cr, Fe and Co too low in energy beside many of their compounds, so one that has been made can seem unstable, most of all where that element is among its competing phases.", "r²SCAN can give a metal moments that are too large, or that the real one lacks, and can choose the wrong order."], "values": {"sites": {"Ru": {"isomer_shift_mm_per_s": 0.03, "quadrupole_coupling_mm_per_s": -0.43, "Vzz_1e21_V_per_m2": -5.59, "asymmetry": 0.22, "Vzz_axis": "along c", "contact_hyperfine_field_T": null}}}, "structure": {"cell": {"a": 3.619, "b": 3.78, "c": 3.893}, "sites": [["Ta", "1a", 0, 0, 0], ["Fe", "1g", 0, 0.5, 0.5], ["Ni", "1d", 0.5, 0, 0.5], ["Ru", "1f", 0.5, 0.5, 0]], "relaxed_in": "r²SCAN", "starting_structure": "a calculated one from the Alexandria database"}, "ground_state": {"method": "r²SCAN", "program": "dft", "energy_above_hull_meV_per_atom": 81, "magnetic_order": "ferromagnetic"}, "notes_on_the_results": {"notes": ["At Ru the calculation gives a contact hyperfine field of −30.8 T, counted as positive along the crystal's net spin moment.", "By Löwdin's projections, Ru's d orbitals hold 7.48 electrons, and dxy + dx²−y² − (dxz + dyz)/2 − dz² is +0.01, with z along the axis of Vzz. These counts move charge from anions to cations, so they compare only between sites with like neighbours, and to about 0.03 electron. A positive imbalance makes Vzz more positive, but uneven p orbitals, which aren't counted, often outweigh it."]}, "run_times": {"this_property": ["r²SCAN single point with electric field gradients, 2 runs (4 atoms, spin-polarised): 63 s (7,200 k-points) and 2.2 min (18,480 k-points) on 16 vCPUs (Intel Xeon).", "r²SCAN single point (4 atoms, 3,744 k-points, spin-polarised): 33 s on 16 vCPUs (AMD EPYC).", "Together these used 62 vCPU-minutes."]}}